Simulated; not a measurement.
{"formula": "CuScSnTe3", "space_group": "P2_1/m", "property": "electric field gradients and quadrupole couplings", "method": {"name": "r²SCAN+rVV10", "program": "dft", "known_error": "In our tests on 74 crystals, 83 quadrupole couplings of various elements lay typically 10% from the measured ones, and within 25% four times in five, though small ones can be far off."}, "notes": ["The gradients are for atoms at rest. Vzz is the tensor's principal value of largest size. A coupling is the size of eQVzz/h, for the isotope's tabulated quadrupole moment Q (Stone, IAEA, INDC(NDS)-0833, 2021). A site's number counts its element's sites in the structure's order.", "Spin–orbit coupling is left out, which can move the gradients at and beside Sn and Te. In our tests it moved some heavy elements' by next to nothing, and Bi's in Bi₂Se₃ by over half.", "The remaining notes are on the crystal's structure and ground state.", "r²SCAN+rVV10 puts Cu's and Ag's filled d levels too high, so such a compound's gap is typically 0.6 to 1.1 eV too narrow, and can close."], "values": {"sites": {"Cu": {"Vzz_1e21_V_per_m2": 1.21, "asymmetry": 0.36, "Vzz_axis": "towards a neighbouring Te", "isotope": "63Cu", "quadrupole_coupling_size_MHz": 6.41, "highest_NQR_line_MHz": 3.27}, "Sc": {"Vzz_1e21_V_per_m2": -1.1, "asymmetry": 0.0, "isotope": "45Sc", "quadrupole_coupling_size_MHz": 5.88, "highest_NQR_line_MHz": 1.26}, "Sn": {"Vzz_1e21_V_per_m2": -5.04, "asymmetry": 0.42}, "Te1": {"Vzz_1e21_V_per_m2": 6.12, "asymmetry": 0.57}, "Te2": {"Vzz_1e21_V_per_m2": -12.6, "asymmetry": 0.48}, "Te3": {"Vzz_1e21_V_per_m2": -8.22, "asymmetry": 0.01}}}, "structure": {"cell": {"a": 8.662, "b": 4.145, "c": 9.402, "beta": 105.02}, "sites": [["Cu", "2e", 0.0739, 0.25, 0.0756], ["Sc", "2e", 0.6778, 0.25, 0.6681], ["Sn", "2e", 0.1934, 0.25, 0.7435], ["Te", "2e", 0.0972, 0.25, 0.3642], ["Te", "2e", 0.5649, 0.25, 0.3436], ["Te", "2e", 0.7585, 0.25, 0.9845]], "relaxed_in": "r²SCAN+rVV10", "starting_structure": "a calculated one from the Alexandria database"}, "ground_state": {"method": "r²SCAN+rVV10", "program": "dft", "energy_above_hull_meV_per_atom": 50, "magnetic_order": "none"}, "notes_on_the_results": {"notes": ["By Löwdin's projections, Cu's d orbitals hold 9.82 electrons, and dxy + dx²−y² − (dxz + dyz)/2 − dz² is 0.00, with z along the axis of Vzz. These counts move charge from anions to cations, so they compare only between sites with like neighbours, and to about 0.03 electron. A positive imbalance makes Vzz more positive, but uneven p orbitals, which aren't counted, often outweigh it."]}, "run_times": {"this_property": ["r²SCAN+rVV10 single point with electric field gradients (12 atoms, 120 k-points): 15 s on 16 vCPUs (AMD EPYC).", "r²SCAN+rVV10 single point (12 atoms, 120 k-points): 20 s on 16 vCPUs (AMD EPYC).", "Together these used 9.3 vCPU-minutes."]}}